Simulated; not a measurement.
{"formula": "SrRh6Bi4", "space_group": "P-6m2", "property": "orbital make-up of the electronic states", "method": {"name": "r²SCAN, with Löwdin's projections of the states", "program": "our DFT code", "known_error": "In our tests on 61 crystals, our DFT code and VASP agreed within 0.05 eV on a centre and 1 point on a share nine times in ten, but another choice of orbitals often changes a share by 10 to 60% of itself, and typically moves a centre by 0.1 eV, or by 0.3 for an early metal's d and 0.7 for a metal's p."}, "notes": ["Our DFT code projects the states on free atoms' orbitals, made orthogonal by Löwdin's method, and our own script averages over energy, so counts and shares are approximate.", "A shell's centre is the mean energy of the middle 80% of its filled states, over all its element's atoms, and its marks are the means around their 10% and 90% points. Its count includes its share of the bonds, so a formally empty shell has one too.", "Energies are from the Fermi level, and states are counted down to −12 eV, or −17 for Bi 6s and Bi 6p. A shell may have gaps between its marks, so its centre is a mean and needn't be a level. Weight in a distant band can pull a mark far out, and the centre too.", "Densities of states are of both spins, and are converged to about 5%, except beside narrow peaks and in dips. Those at the Fermi level are averaged over about 0.1 eV, so beside a steep edge they take in its tail.", "The rest of the states lies in shells that aren't named, such as most elements' outer s, or in no orbital, as between the atoms. Most metals' empty p shells aren't projected on, so their neighbours' counts and shares take in part of that weight.", "The empty d shell of Sr is projected on for the shares, and not for the counts.", "The d shell of Sr is wide enough to take in part of the neighbours' states, so its weight at the Fermi level can be too high.", "These states are calculated without spin–orbit coupling, which would split Bi 6p."], "values": {"filled_shells": {"Rh 4d": {"electrons_per_atom": 8.5, "centre_eV": -2.28, "lower_mark_eV": -4.3, "upper_mark_eV": -0.9}, "Bi 6s": {"electrons_per_atom": 1.7, "centre_eV": -11.86, "lower_mark_eV": -12.8, "upper_mark_eV": -7.8}, "Bi 6p": {"electrons_per_atom": 3.2, "centre_eV": -4.03, "lower_mark_eV": -5.7, "upper_mark_eV": -1.5}}, "states_at_the_fermi_level_per_eV_per_atom": 0.51, "mean_states_per_eV_per_atom_in_ranges_from_the_fermi_level": {"−1.5 to 0 eV": 0.97, "−0.3 to 0 eV": 0.46, "0 to 0.3 eV": 0.49, "0 to 1.5 eV": 0.51}, "shares_at_the_fermi_level_percent": {"Rh 4d": 69, "Bi 6p": 20, "Sr 4d": 4, "Bi 6s": 1, "the rest": 5}, "states_at_the_fermi_level_per_eV_per_atom_of_its_element": {"Sr 4d": 0.23, "Rh 4d": 0.65, "Bi 6s": 0.021, "Bi 6p": 0.29}}, "structure": {"cell": {"a": 7.799, "c": 4.172}, "sites": [["Sr", "1a", 0, 0, 0], ["Rh", "3j", 0.5377, 0.4623, 0], ["Rh", "3k", 0.2046, 0.7954, 0.5], ["Bi", "1c", "1/3", "2/3", 0], ["Bi", "3k", 0.8103, 0.1897, 0.5]], "relaxed_in": "r²SCAN", "starting_structure": "a calculated one from the Alexandria database"}, "ground_state": {"method": "r²SCAN", "program": "our DFT code", "energy_above_hull_meV_per_atom": 62, "magnetic_order": "none"}, "notes_on_the_results": {"notes": ["Within 1.5 eV of the Fermi level the density of states, per eV and atom and averaged over about 0.1 eV, is highest (2.45) at −1.45 eV. It stays above half of that from −2.03 to −1.18 eV, which reaches beyond those 1.5 eV. Within 1.5 eV of the Fermi level it is lowest (0.36) at the upper end of that range."]}, "run_times": {"this_property": ["Our DFT code, r²SCAN single point with density of states, 2 runs (11 atoms, 324 k-points, 1,600-point k-mesh for the density of states): 40 to 44 s each on 16 vCPUs (AMD EPYC).", "Of these, the runs added for the analysis of the shells (methods run: r²SCAN) used 11 vCPU-minutes.", "Of these, the runs added for the analysis of the Fermi level (methods run: r²SCAN) used 12 vCPU-minutes.", "A calculation may also rest on runs that weren't added for it."]}}